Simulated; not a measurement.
{"formula": "CaHf15O31", "space_group": "P1", "property": "Bader charges", "method": {"name": "r²SCAN, with Bader's analysis of the density", "program": "our DFT code", "known_error": "In our tests on over 100 crystals, our DFT code's and VASP's mean charges of an element differed by 0.01 e in the median, and by about 0.3 e at most, in perchlorates, where our DFT code's match a calculation with all the electrons."}, "notes": ["Sites are numbered by element in the order of the structure's list, and are given only where an element's atoms differ by 0.05 e or more.", "A Bader charge is not an oxidation state: in a salt it's usually smaller, and in an alloy it also counts how the atoms share the space.", "Our own script averages the atoms' charges, and gives any maximum of the density on a bond between two like atoms of a non-metal or metalloid to those atoms.", "The values leave out spin–orbit coupling.", "The remaining notes are on the crystal's structure and ground state.", "The gap in r²SCAN is typically 20 to 30% too narrow, by our tests."], "structure": {"cell": {"a": 6.789, "b": 7.964, "c": 10.355, "alpha": 90.17, "beta": 90.24, "gamma": 91.91}, "sites": [["Ca", "1a", 0.0007, 0.0006, -0.0011], ["Hf", "1a", 0.0015, 0.994, 0.5098], ["Hf", "1a", 0.0159, 0.4257, 0.4692], ["Hf", "1a", 0.016, 0.4291, 0.9718], ["Hf", "1a", 0.2483, 0.7467, 0.722], ["Hf", "1a", 0.2599, 0.177, 0.2573], ["Hf", "1a", 0.2674, 0.1773, 0.7628], ["Hf", "1a", 0.272, 0.7413, 0.2272], ["Hf", "1a", 0.4928, 0.4904, 0.5175], ["Hf", "1a", 0.4991, 0.4957, 0.0082], ["Hf", "1a", 0.516, 0.9252, 0.9693], ["Hf", "1a", 0.5177, 0.9329, 0.4718], ["Hf", "1a", 0.7473, 0.2381, 0.2167], ["Hf", "1a", 0.7479, 0.6579, 0.2715], ["Hf", "1a", 0.7541, 0.2456, 0.7205], ["Hf", "1a", 0.7656, 0.676, 0.7618], ["O", "1a", 0.0388, 0.6152, 0.3163], ["O", "1a", 0.0427, 0.2432, 0.1238], ["O", "1a", 0.0487, 0.2261, 0.6123], ["O", "1a", 0.0488, 0.6014, 0.8238], ["O", "1a", 0.2083, 0.5868, 0.0754], ["O", "1a", 0.2128, 0.5708, 0.5735], ["O", "1a", 0.2175, 0.9418, 0.3673], ["O", "1a", 0.2425, 0.9484, 0.8583], ["O", "1a", 0.2818, 0.9578, 0.1218], ["O", "1a", 0.2946, 0.9771, 0.6079], ["O", "1a", 0.2939, 0.3591, 0.3992], ["O", "1a", 0.2993, 0.3513, 0.9089], ["O", "1a", 0.4595, 0.6873, 0.8637], ["O", "1a", 0.4639, 0.3207, 0.1539], ["O", "1a", 0.4652, 0.3184, 0.6559], ["O", "1a", 0.4735, 0.6931, 0.3684], ["O", "1a", 0.5424, 0.7232, 0.6202], ["O", "1a", 0.5425, 0.1088, 0.3335], ["O", "1a", 0.548, 0.7201, 0.1263], ["O", "1a", 0.5599, 0.1096, 0.8336], ["O", "1a", 0.7038, 0.0523, 0.0938], ["O", "1a", 0.7168, 0.4446, 0.3732], ["O", "1a", 0.7183, 0.0673, 0.5785], ["O", "1a", 0.7211, 0.4471, 0.8709], ["O", "1a", 0.7793, 0.8336, 0.9088], ["O", "1a", 0.7904, 0.4794, 0.1141], ["O", "1a", 0.7936, 0.4717, 0.6111], ["O", "1a", 0.7991, 0.8572, 0.3925], ["O", "1a", 0.964, 0.8217, 0.6536], ["O", "1a", 0.9681, 0.1949, 0.3622], ["O", "1a", 0.9791, 0.2108, 0.852]], "relaxed_in": "r²SCAN", "starting_structure": "a calculated one from the Open Quantum Materials Database"}, "values": {"mean_charges_e": {"Ca": 1.57, "Hf": 2.72, "O": -1.37}, "charges_of_unlike_sites_e": {"Hf1": 2.73, "Hf2": 2.73, "Hf3": 2.74, "Hf4": 2.73, "Hf5": 2.73, "Hf6": 2.73, "Hf7": 2.68, "Hf8": 2.72, "Hf9": 2.73, "Hf10": 2.72, "Hf11": 2.72, "Hf12": 2.71, "Hf13": 2.67, "Hf14": 2.73, "Hf15": 2.72, "O1": -1.37, "O2": -1.39, "O3": -1.38, "O4": -1.34, "O5": -1.36, "O6": -1.34, "O7": -1.39, "O8": -1.38, "O9": -1.4, "O10": -1.39, "O11": -1.34, "O12": -1.34, "O13": -1.38, "O14": -1.35, "O15": -1.34, "O16": -1.37, "O17": -1.39, "O18": -1.34, "O19": -1.39, "O20": -1.34, "O21": -1.34, "O22": -1.36, "O23": -1.34, "O24": -1.39, "O25": -1.34, "O26": -1.39, "O27": -1.39, "O28": -1.36, "O29": -1.35, "O30": -1.39, "O31": -1.38}, "mean_basin_volumes_Å3": {"Ca": 11.6, "Hf": 10.0, "O": 12.8}}, "ground_state": {"method": "r²SCAN", "program": "our DFT code", "energy_above_hull_meV_per_atom": 48, "magnetic_order": "none"}, "run_times": {"this_property": ["Our DFT code, r²SCAN single point with Bader charges (47 atoms, 72 k-points): 88 s on 16 vCPUs (AMD EPYC)."]}}